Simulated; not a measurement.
{"formula": "YSc2Cu", "space_group": "Cmcm", "property": "electric field gradients and quadrupole couplings", "method": {"name": "r²SCAN", "program": "dft", "known_error": "These runs use the DFT code's usual PAW data, as the ground state did."}, "notes": ["The gradients are for atoms at rest. Vzz is the tensor's principal value of largest size. A coupling is the size of eQVzz/h, for the isotope's tabulated quadrupole moment Q (Stone, IAEA, INDC(NDS)-0833, 2021).", "The gradients are those of the magnetic state, whose order, uneven filling of the orbitals or slight distortion can give a site a gradient or an asymmetry that the structure's symmetry forbids. Where it makes a site's atoms differ, the largest is given. An NQR line leaves out the hyperfine field of that order, which would split it."], "caution": "Some of these results are doubtful; see the notes after them.", "values": {"sites": {"Y": {"Vzz_1e21_V_per_m2": -5.81, "asymmetry": 0.16}, "Sc": {"Vzz_1e21_V_per_m2": 1.68, "asymmetry": 0.05, "isotope": "45Sc", "quadrupole_coupling_size_MHz": 8.95, "highest_NQR_line_MHz": 1.92}, "Cu": {"Vzz_1e21_V_per_m2": -4.32, "asymmetry": 0.05, "Vzz_axis": "along a", "isotope": "63Cu", "quadrupole_coupling_size_MHz": 23.0, "highest_NQR_line_MHz": 11.5}}}, "structure": {"cell": {"a": 4.683, "b": 11.025, "c": 7.18}, "sites": [["Y", "4c", 0, 0.0526, 0.25], ["Sc", "8f", 0, 0.345, 0.038], ["Cu", "4c", 0, 0.7942, 0.25]], "relaxed_in": "r²SCAN", "starting_structure": "a calculated one from the Alexandria database"}, "ground_state": {"method": "r²SCAN", "program": "dft", "energy_above_hull_meV_per_atom": 39, "magnetic_order": "antiferromagnetic"}, "notes_on_the_results": {"notes": ["By Löwdin's projections in the DFT code, Cu's d orbitals hold 9.64 electrons, and dxy + dx²−y² − (dxz + dyz)/2 − dz² is 0.00, with z along the axis of Vzz. These counts move charge from anions to cations, so they compare only between sites with like neighbours, and to about 0.03 electron. A positive imbalance makes Vzz more positive, but uneven p orbitals, which aren't counted, often outweigh it.", "At Y and Sc, a coarser mesh of k-points may change the gradient by up to a quarter, or by 0.04 × 10²¹ V/m² where it is small.", "The remaining notes are on the crystal's structure and ground state.", "Only some starts reach its moments, and DFT often gives such a metal moments that the real one lacks, so this one's may not be real."]}, "run_times": {"this_property": ["r²SCAN single point with electric field gradients (16 atoms, 528 k-points, spin-polarised): 2.5 min on 16 vCPUs (Intel Xeon).", "r²SCAN single point with electric field gradients on a coarser k-mesh as a check (16 atoms, 270 k-points, spin-polarised): 96 s on 16 vCPUs (Intel Xeon).", "r²SCAN single point, 2 runs (16 atoms, 288 k-points, spin-polarised): 3.5 to 4.0 min each on 16 vCPUs (AMD EPYC).", "Together these used 3.1 vCPU-hours."]}}